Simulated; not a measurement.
{"formula": "CaAcOsO6", "space_group": "P312", "property": "relaxed structure and formation energy", "method": {"name": "r²SCAN", "program": "dft", "known_error": "On oxides and halides in our tests, it missed measured formation enthalpies by 0.07 eV per atom and volumes by 1% on average."}, "notes": ["A learned potential took the relaxation's first steps, and DFT finished it. No distortion of lower symmetry was looked for, except any that an order of spins or orbitals brings, so the crystal may be unstable against one.", "The values with spin–orbit coupling rest on a further run, with no atom moved and the spins started along c. All the others leave it out.", "The hull is built from a list of measured and predicted phases of these elements, in the same method. Most of those were relaxed by a learned potential and then loosely by DFT, which in a few left the potential's cell as it was.", "In our tests the cohesive energies of 22 transition metals missed by 0.4 eV per atom on average, and a compound carries its elements' errors in proportion.", "The states at the Fermi level are averaged over about 0.1 eV.", "The formation energy is relative to fcc Ca, fcc Ac, hcp Os and O₂ molecules.", "Our list of phases has no other structure of this formula, so none was compared.", "Actinium has no stable isotope, so this crystal is radioactive.", "Without a U, r²SCAN can turn an insulating oxide or halide with moments into a metal.", "The magnetic orders were compared without spin–orbit coupling, which is strong on Os, and can change which is lowest.", "r²SCAN can give a metal moments that are too large, or that the real one lacks, and can choose the wrong order."], "caution": "Some of these results are doubtful; see the notes after them.", "values": {"formation_energy_eV_per_atom": -2.32, "energy_above_hull_meV_per_atom": 33, "cohesive_energy_eV_per_atom": 5.74, "band_gap_eV": 0.0, "states_at_fermi_level_per_eV_per_atom": 0.55, "unenhanced_sommerfeld_coefficient_mJ_per_K2_per_mol_of_atoms": 1.3, "density_g_per_cm3": 6.67, "volume_Å3_per_atom": 15.3, "magnetic_order": "ferromagnetic", "kind_of_order_is_decided_in_this_method": true, "net_moment_μB_per_formula_unit": 1.0, "formation_energy_with_spin_orbit_eV_per_atom": -2.325, "band_gap_with_spin_orbit_eV": 0.0, "states_at_fermi_level_with_spin_orbit_per_eV_per_atom": 0.43, "dimensions_of_bonding": 3, "is_polar": false, "nearest_neighbours_Å": {"Os–O": 1.88, "Ca–O": 2.29, "Ac–O": 2.52}, "neighbours": {"Ca": "6 O at 2.29 Å [CaO₆ octahedron, angles 71 to 100°]", "Ac": "6 O at 2.52 Å [AcO₆ octahedron, angles 84 to 101°]", "Os": "6 O at 1.88 Å [OsO₆ octahedron]", "O": "1 Os at 1.88 Å, 1 Ca at 2.29 Å and 1 Ac at 2.52 Å"}, "shortest_distances_of_other_pairs_Å": {"Ca–Os": 3.21}, "lowest_mixture_of_other_formulas": [{"formula": "Ac3Os2O10", "space_group": "C2/m", "share_of_atoms": 0.556, "formation_energy_eV_per_atom": -2.552, "structure_is_by_analogy": true}, {"formula": "Ca3OsO6(O2)", "space_group": "Cc", "share_of_atoms": 0.444, "formation_energy_eV_per_atom": -2.103, "structure_is_by_analogy": true}], "energy_above_that_mixture_meV_per_atom": 33}, "structure": {"cell": {"a": 5.555, "c": 5.151}, "sites": [["Ca", "1a", 0, 0, 0], ["Ac", "1d", "1/3", "2/3", 0.5], ["Os", "1e", "2/3", "1/3", 0], ["O", "6l", 0.388, 0.0564, 0.7902]], "relaxed_in": "r²SCAN", "before_relaxation": {"source": "a calculated one from the Alexandria database", "space_group": "P312", "cell": {"a": 5.601, "c": 5.187}, "sites": [["Ca", "1a", 0, 0, 0], ["Ac", "1d", "1/3", "2/3", 0.5], ["Os", "1e", "2/3", "1/3", 0], ["O", "6l", 0.387, 0.0539, 0.7888]]}}, "notes_on_the_results": {"notes": ["Through its 6 O, Ca shares edges with 3 Os, and corners with 6 Ac. Through its 6 O, Ac shares corners with 6 Ca and 6 Os. Through its 6 O, Os shares edges with 3 Ca, and corners with 6 Ac.", "The Os ions lie on a symmetry axis and, by a rough count from the net moment, may have their d level partly filled. Uniform strains that split it led to no clearly lower state, but no run started from a Jahn–Teller distortion that alternates from ion to ion. So r²SCAN could have missed a gap that needs such a distortion, or an order of the orbitals or charges."]}, "run_times": {"relaxation_and_ground_state": ["The learned potential PET-MAD, first guess at the structure, which DFT may not use (9 atoms): 12 s on 4 vCPUs (AMD EPYC).", "r²SCAN single point, 8 runs: from 12 s (9 atoms, 150 k-points, light settings) to 59 s (9 atoms, 96 k-points, spin-polarised, light settings) on 4 vCPUs (Intel Xeon), summing to 4.6 min.", "r²SCAN single point, 5 runs (spin-polarised): from 27 s to 2.9 min (both of those: 18 atoms, 96 k-points, light settings) on 16 vCPUs, summing to 7.5 min.", "r²SCAN relaxation, 3 runs (spin-polarised): from 78 s (9 atoms, 324 k-points, 5 steps) to 15 min (18 atoms, 384 k-points, 7 steps) on 16 vCPUs, summing to 18 min.", "r²SCAN single point with band energies, 2 runs (9 atoms, 768 k-points, spin-polarised): 17 s (bands at 3 k-points) and 25 s (bands at 216 k-points) on 16 vCPUs (AMD EPYC).", "r²SCAN single point with density of states (9 atoms, 150 k-points, 1,200-point k-mesh for the density of states, spin-polarised): 24 s on 16 vCPUs (Intel Xeon).", "r²SCAN+SOC single point with density of states (9 atoms, 150 k-points, 1,200-point k-mesh for the density of states): 2.9 min on 16 vCPUs (Intel Xeon).", "Together these used 8.2 vCPU-hours."]}}